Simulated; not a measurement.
{"formula": "Cu3P11", "space_group": "Cm", "property": "large polarons", "method": {"name": "r²SCAN, by Fröhlich's model and Feynman's solution of it, from the band masses, the Born charges and the vibrations at Γ", "program": "dft", "known_error": "In our tests on six simple semiconductors and halides, the electrons' coupling lay within 20% of the value that follows from measurements in five (listed by Devreese, arXiv:cond-mat/0004497) and was half of it in CuCl (whose measured phonon we took from memory), and holes, edges of d or f bands and compounds of Pb, Bi or Po weren't tested."}, "notes": ["Masses are in electron masses, at the polar phonons' energy from each band edge, and α is the Fröhlich coupling. The model leaves out short-range forces, which can trap a carrier whatever its α.", "Here k is in the reciprocal vectors of the cell that is given."], "caution": "Some of these results are doubtful; see the notes after them.", "values": {"electron_frohlich_coupling": 0.039, "electron_polaron_binding_meV": 1.1, "electron_polaron_mass_m_e": 0.56, "hole_frohlich_coupling": 0.039, "hole_polaron_binding_meV": 1.1, "hole_polaron_mass_m_e": 0.46, "mean_longitudinal_polar_phonon_meV": 29}, "structure": {"cell": {"a": 12.616, "b": 7.239, "c": 6.336, "beta": 119.44}, "sites": [["Cu", "2a", 0, 0, 0], ["Cu", "2a", 0.2878, 0, 0.5656], ["Cu", "2a", 0.5789, 0, 0.3892], ["P", "2a", 0.0808, 0, 0.4247], ["P", "2a", 0.4724, 0, 0.9547], ["P", "2a", 0.7988, 0, 0.6075], ["P", "4b", 0.018, 0.2535, 0.5199], ["P", "4b", 0.0679, 0.2624, 0.9092], ["P", "4b", 0.2573, 0.3433, 0.0419], ["P", "4b", 0.3245, 0.2651, 0.4191]], "relaxed_in": "r²SCAN", "starting_structure": "a calculated one from the Open Quantum Materials Database"}, "ground_state": {"method": "r²SCAN", "program": "dft", "energy_above_hull_meV_per_atom": 22, "magnetic_order": "none"}, "notes_on_the_results": {"notes": ["ε∞ is 12.48 and ε₀ is 12.8, and 1/ε∞ − 1/ε₀, as a mean over directions, is 0.00225. The longitudinal polar modes that screen most lie between 10 and 54 meV. One mean stands for them only roughly.", "Electrons, at a point near k = (0.32, 0.27, −0.38): the conductivity mass is 0.56, and α uses ⟨√m⟩² = 0.56. Summed over the polar modes, α is 0.04, and with a mean phonon of 29 meV the length √(ħ/2mω) is 15.2 Å. The polaron is bound by 1.1 meV, and its mass is 0.56. With the band's anisotropy, the coupling adds to the polaron's mass, to first order, as α = 0.05 would in a round band. By direction and band, the masses run from about 0.30 to 2.6 or more, so one mass stands for them only roughly. At 0.26 Å⁻¹ from this edge the band is still within 0.03 eV of it, where even the heaviest fitted mass would put it 0.10 eV away. So the band is flatter along that way than the model takes it to be, or has another valley there, and these carriers' values are rough.", "Holes, at a point near k = (0.1, 0, 0.02): the conductivity mass is 0.46, and α uses ⟨√m⟩² = 0.50. Summed over the polar modes, α is 0.04, and with a mean phonon of 28 meV the length √(ħ/2mω) is 16.4 Å. The polaron is bound by 1.1 meV, and its mass is 0.46. By direction and band, the masses run from about 0.22 to 1.3 or more, so one mass stands for them only roughly.", "Each band within 0.12 eV of an edge is calculated out to 0.4 Å⁻¹ from it, and interpolated smoothly between the calculated directions. The conductivity mass is from the carriers' mean squared speed in those bands, by Boltzmann's weights. Their kT is set to two fifths of the phonons' energy, so that a parabolic band's current would be carried at that energy.", "For the coupling and the range of masses, a band is taken as a parabola in each direction, which understates α and the polaron's mass where it flattens further out. Where it doesn't reach the phonons' energy, the parabola is fitted where it comes nearest to that, and is rough. In the coupling, a split-off band counts by its Boltzmann factor at 300 K, or is left out if it's over 0.04 eV away and flat in some direction. A polaron's mass is the conductivity mass times the factor that Feynman's whole solution gives for the ellipsoid that best fits its band.", "With so narrow a calculated gap, ε∞ and a light band's mass can be far off, and the polarons' values with them.", "The remaining notes are on the crystal's structure and ground state.", "At its size, the gap in r²SCAN is typically 20 to 40% too narrow, by our tests, and can be under half the real one."]}, "run_times": {"this_property": ["r²SCAN DFPT Γ-point phonons, permittivity and Born charges with their ground state (14 atoms, 105 k-points, 340-point k-mesh for the density and further k-points of its own for the field's response): 4.1 min on 16 vCPUs (Intel Xeon).", "r²SCAN single point with band energies, 2 runs (14 atoms, 105 k-points): 44 s (bands at 196 k-points) and 84 s (bands at 393 k-points) on 16 vCPUs (Intel Xeon).", "r²SCAN single point with band energies, 2 runs (14 atoms, 105 k-points): 29 s (bands at 1 k-point) and 36 s (bands at 15 k-points) on 4 vCPUs (Intel Xeon).", "Together these used 1.7 vCPU-hours."]}}